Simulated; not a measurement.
{"formula": "CaY2S3", "space_group": "P-3m1", "property": "relaxed structure and formation energy", "method": {"name": "r²SCAN", "program": "dft", "known_error": "On compounds other than oxides and halides in our tests, it missed measured formation enthalpies by 0.06 eV per atom and volumes by 1.6% on average. Its competing phases and elements may have used one too. Put on one zero, their energies agreed within 0.13 meV per atom in nine of ten, but about one magnetic run in fifty ended in another state."}, "notes": ["A learned potential took the relaxation's first steps, and DFT finished it. No distortion of lower symmetry was looked for, except any that an order of spins or orbitals brings, so the crystal may be unstable against one.", "The hull is built from a list of measured and predicted phases of these elements, in the same method. Most of those were relaxed by a learned potential and then loosely by DFT, which in a few left the potential's cell as it was.", "In our tests the cohesive energies of 22 transition metals missed by 0.4 eV per atom on average, and a compound carries its elements' errors in proportion.", "The states at the Fermi level are averaged over about 0.1 eV.", "A label such as S1 counts that element's sites, in the structure's order.", "The formation energy is relative to fcc Ca, hcp Y (ferromagnetic in r²SCAN, unlike the real metal; the moments lower that metal by about 40 meV per Y atom) and orthorhombic S₈.", "Our list of phases has no other structure of this formula, so none was compared."], "values": {"formation_energy_eV_per_atom": -2.333, "energy_above_hull_meV_per_atom": 0, "cohesive_energy_eV_per_atom": 5.53, "band_gap_eV": 0.0, "states_at_fermi_level_per_eV_per_atom": 0.3, "unenhanced_sommerfeld_coefficient_mJ_per_K2_per_mol_of_atoms": 0.7, "density_g_per_cm3": 4.01, "volume_Å3_per_atom": 21.67, "magnetic_order": "none", "dimensions_of_bonding": 3, "is_polar": false, "nearest_neighbours_Å": {"Y–S": 2.72, "Ca–S": 2.81}, "neighbours": {"Ca": "6 S at 2.81 Å [CaS₆ octahedron]", "Y": "6 S (3 at 2.72 and 3 at 2.83 Å) [YS₆ octahedron]", "S1": "6 Y at 2.72 Å", "S2": "3 Ca at 2.81 Å and 3 Y at 2.83 Å"}, "shortest_distances_of_other_pairs_Å": {"Y–Y": 3.76, "Ca–Ca": 3.94}, "lowest_mixture_of_other_formulas": [{"formula": "YS", "space_group": "Fm-3m", "share_of_atoms": 0.667, "formation_energy_eV_per_atom": -2.264, "structure_is_from": "the Materials Project"}, {"formula": "CaS", "space_group": "Fm-3m", "share_of_atoms": 0.333, "formation_energy_eV_per_atom": -2.461, "structure_is_from": "the Materials Project"}], "energy_above_that_mixture_meV_per_atom": -3}, "structure": {"cell": {"a": 3.943, "c": 9.658}, "sites": [["Ca", "1a", 0, 0, 0], ["Y", "2d", "1/3", "2/3", 0.3449], ["S", "1b", 0, 0, 0.5], ["S", "2d", "1/3", "2/3", 0.8287]], "relaxed_in": "r²SCAN", "before_relaxation": {"source": "a calculated one from the Open Quantum Materials Database", "space_group": "P-3m1", "cell": {"a": 3.948, "c": 9.671}, "sites": [["Ca", "1a", 0, 0, 0], ["Y", "2d", "1/3", "2/3", 0.3442], ["S", "1b", 0, 0, 0.5], ["S", "2d", "1/3", "2/3", 0.8291]]}}, "notes_on_the_results": {"notes": ["Through its 6 S, Ca shares edges with 6 Ca and 6 Y, and corners with 6 Y. Through its 6 S, Y shares edges with 3 Ca and 9 Y, and corners with 3 Ca and 3 Y (Y–S–Y 180°).", "The relaxed crystal is itself among the listed phases, one built by analogy with a form of CaSm₂S₃.", "No lower state came from starting with parallel spins.", "Its electrons could fill whole bands, but these overlap the next by at least 1.03 eV."]}, "run_times": {"relaxation_and_ground_state": ["The learned potential PET-MAD, first guess at the structure, which DFT may not use (6 atoms): 11 s on 4 vCPUs (Intel Xeon).", "r²SCAN single point, 5 runs (6 atoms): from 7 s (72 k-points, spin-polarised) to 14 s (243 k-points, spin-polarised, light settings) on 4 vCPUs (AMD EPYC), summing to 47 s.", "r²SCAN relaxation (6 atoms, 400 k-points, 4 steps): 14 s on 4 vCPUs (AMD EPYC).", "r²SCAN single point with band energies (6 atoms, 400 k-points, bands at 235 k-points): 15 s on 4 vCPUs (AMD EPYC).", "Together these used 5.8 vCPU-minutes."]}}